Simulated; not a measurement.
{"material": "amorphous Si₀.₈La₀.₂O₁.₉ on monolayer MoTe₂", "family": "amorphous insulators on monolayer channels", "design": {"channel": "MoTe2", "host": "Si", "guest": "La", "share": 0.2, "nitrogen": 0}, "what": "one periodic stack of amorphous Si₀.₈La₀.₂O₁.₉ and monolayer MoTe₂, with two interfaces", "formula": "La10Mo12H8O99Si40Te24", "method": "A stack is periodic, with one perfect trigonal prismatic sheet of 12 formula units between the two faces of a film of the insulator. The film was melted and quenched alone by the learned potential PET-MAD, with every mass set to 25 u, and four hydrogens on each face, which extra anions balance (two H₂O in an oxide). Restraints kept it within 21 Å, the anions apart, and each hydrogen on an anion near its face. That potential, with D3's dispersion, laid the sheet on the film and set the stack's height. Then r²SCAN+rVV10 relaxed its atoms for up to about eight steps at Γ, and r²SCAN at one other k-point lined up the sheet and the film's middle by the potentials at their atoms. The insulator's edges are medians over 6 cells of the glass alone, which PET-MAD quenched and r²SCAN relaxed. They are from PBE0 with 1/ε∞ of exact exchange, in one snapshot of PET-MAD's zero-point and 300 K vibrations. The sheet is cut from the 2H crystal, as r²SCAN+rVV10 relaxes that. Its edges are the free sheet's in HSE06, each moved as spin–orbit coupling moves r²SCAN's. The code is our DFT code, but for the crystal, the spin–orbit shifts and the glass's ε∞, which are VASP's.", "check_against_measurements": {"summary": "This method failed its check, against 20 barriers for holes by photoemission on MoS₂ and WS₂ of one or more layers. A change of insulator was 1.31 eV off (root mean square), where 0.5 was allowed and predicting no change gives 1.28. The values were 1.0 eV off, and the worst, one each of TiO₂ and ZnO, 2.5 eV. Three changes of channel on silica were 0.95 eV off, against 0.57. Six conduction edges by internal photoemission were from 0.4 eV too low to 1.4 eV too high. These figures are from before hydrogen was tethered to the anions in the melt. The channel's gap, which the barrier for electrons subtracts, is unchecked, as are the density, the permittivity and the bonds.", "properties": {}}, "caveats": ["The barriers rest on the dipoles of the film's faces, which the potential and the assumed amount of hydrogen set, and the standard errors leave that out. The potential feels no long-range field, and nothing keeps a film unpolarised. So a stack's barriers are for the film's middle, between faces whose own can differ by 2 eV. An insulator that is grown on a sheet may meet it quite differently, and its screening of the sheet's gap isn't included.", "A stack has a gap if r²SCAN gives it over 0.3 eV at its one k-point. The others are averaged in, and the mean is unsound if they are the majority.", "By our own rule, a cell is partly crystallised if its cations' strongest Bragg peak is over half a perfect crystal's. Glassy ones have 0.15 to 0.4 of it, and some lie between.", "The hybrid's gaps of these glasses can miss those of real films by about 2 eV either way. Silica's is 9.9 eV against a measured 8.9 (Afanas'ev and Stesmans, 2000).", "The quick quench leaves defects in some films, such as molecules of water, or silicon with under four anions."], "against_photoemission": "This very pair wasn't compared. In the check's SiO₂ on multilayer MoTe₂, the insulator's conduction edge over the channel's valence edge is 0.28 eV below one group's measured value. This design may miss by another amount.", "this_stack": {"electron_barrier_ev": 2.364, "hole_barrier_ev": 4.434, "r2scan_gap_at_one_k_point_ev": 1.47}, "mean_of_all_stacks": {"electron_barrier_ev": 2.299, "hole_barrier_ev": 4.497, "percent_with_a_gap": 100.0}, "partly_crystallised": false, "strongest_bragg_peak_of_the_cations": 0.165, "closest_pair_across_without_hydrogen": {"atoms": "Te–O", "angstrom": 3.12}, "hydrogens_on_no_anion": 0, "oxygens_with_two_or_more_hydrogens": 0, "silicons_with_under_four_anions": 0, "quench_ps": 14.1, "structure_from_learned_potential": {"lattice_angstrom": [[12.271, 0.0, 0.0], [-6.135, 10.627, 0.0], [0.0, 0.0, 27.202]], "sites_fractional": [["Mo", 0.1767, 0.6863, 0.0609], ["Te", 0.8443, 0.3543, 0.9946], ["Te", 0.8427, 0.3524, 0.1246], ["Mo", 0.3442, 0.02, 0.0595], ["Te", 0.0105, 0.6859, 0.9946], ["Te", 0.0098, 0.6858, 0.1271], ["Mo", 0.1767, 0.1863, 0.06], ["Te", 0.8442, 0.8533, 0.9945], ["Te", 0.8453, 0.8548, 0.1255], ["Mo", 0.3426, 0.52, 0.0604], ["Te", 0.0099, 0.1869, 0.994], ["Te", 0.0109, 0.1865, 0.1265], ["Mo", 0.5108, 0.8542, 0.0602], ["Te", 0.1767, 0.5196, 0.9948], ["Te", 0.1769, 0.5198, 0.1271], ["Mo", 0.5112, 0.3555, 0.0596], ["Te", 0.1766, 0.0191, 0.9935], ["Te", 0.1785, 0.0201, 0.1258], ["Mo", 0.6773, 0.6862, 0.0603], ["Te", 0.3427, 0.3538, 0.9941], ["Te", 0.3436, 0.3535, 0.1261], ["Mo", 0.8436, 0.0213, 0.06], ["Te", 0.5105, 0.6865, 0.9943], ["Te", 0.5092, 0.6866, 0.1256], ["Mo", 0.6756, 0.1857, 0.059], ["Te", 0.344, 0.8519, 0.9944], ["Te", 0.3442, 0.8543, 0.1264], ["Mo", 0.8434, 0.5211, 0.0606], ["Te", 0.51, 0.1884, 0.9934], ["Te", 0.5102, 0.1882, 0.1248], ["Mo", 0.0116, 0.8528, 0.0602], ["Te", 0.6785, 0.5213, 0.994], ["Te", 0.6767, 0.5195, 0.1268], ["Mo", 0.0113, 0.3531, 0.0605], ["Te", 0.6767, 0.0194, 0.9934], ["Te", 0.6767, 0.0215, 0.1262], ["Si", 0.635, 0.1635, 0.4597], ["O", 0.8688, 0.2739, 0.6438], ["Si", 0.3477, 0.7784, 0.3995], ["O", 0.559, 0.2387, 0.4464], ["Si", 0.982, 0.6502, 0.5303], ["Si", 0.9878, 0.4133, 0.5138], ["La", 0.1003, 0.5343, 0.6431], ["O", 0.4802, 0.9037, 0.2743], ["O", 0.4628, 0.067, 0.8833], ["Si", 0.2756, 0.1395, 0.6818], ["O", 0.229, 0.673, 0.4309], ["La", 0.7389, 0.944, 0.5866], ["O", 0.1333, 0.5293, 0.5119], ["O", 0.4203, 0.4702, 0.3697], ["O", 0.6956, 0.3821, 0.8795], ["O", 0.8687, 0.4803, 0.2225], ["La", 0.9509, 0.6548, 0.7466], ["O", 0.9766, 0.2845, 0.2696], ["O", 0.4174, 0.9381, 0.681], ["O", 0.6652, 0.687, 0.5485], ["O", 0.251, 0.4046, 0.4435], ["O", 0.6531, 0.6811, 0.2188], ["O", 0.6153, 0.1249, 0.3173], ["O", 0.8352, 0.8825, 0.8364], ["O", 0.7023, 0.5391, 0.4763], ["O", 0.9355, 0.0049, 0.4243], ["Si", 0.4896, 0.0417, 0.2805], ["O", 0.093, 0.5344, 0.7292], ["O", 0.909, 0.4953, 0.5201], ["O", 0.5369, 0.3429, 0.3598], ["O", 0.0018, 0.0874, 0.3135], ["O", 0.4803, 0.8351, 0.6051], ["Si", 0.8061, 0.7277, 0.567], ["O", 0.5386, 0.0179, 0.4755], ["O", 0.7157, 0.2662, 0.8072], ["O", 0.9155, 0.5052, 0.8197], ["O", 0.1748, 0.0647, 0.6413], ["Si", 0.4661, 0.2567, 0.4079], ["Si", 0.408, 0.6072, 0.716], ["O", 0.9797, 0.7656, 0.6672], ["O", 0.7106, 0.5534, 0.7372], ["O", 0.9953, 0.3547, 0.568], ["Si", 0.5353, 0.5843, 0.5785], ["O", 0.6433, 0.6622, 0.8109], ["O", 0.9322, 0.1146, 0.6002], ["Si", 0.2939, 0.9897, 0.3614], ["O", 0.9103, 0.8278, 0.7519], ["O", 0.4258, 0.6167, 0.5612], ["La", 0.0523, 0.2588, 0.4155], ["Si", 0.4955, 0.0868, 0.6873], ["O", 0.7499, 0.3171, 0.7121], ["O", 0.0995, 0.5976, 0.8904], ["O", 0.5078, 0.5636, 0.7308], ["O", 0.3771, 0.7375, 0.3469], ["O", 0.2592, 0.7207, 0.6443], ["O", 0.7767, 0.9657, 0.6808], ["O", 0.9017, 0.7217, 0.5268], ["O", 0.5843, 0.5384, 0.296], ["O", 0.7099, 0.9576, 0.448], ["O", 0.3643, 0.0202, 0.3082], ["Si", 0.4374, 0.7527, 0.5535], ["Si", 0.5528, 0.4821, 0.3509], ["O", 0.6755, 0.8785, 0.771], ["Si", 0.6491, 0.6867, 0.2789], ["O", 0.7865, 0.7791, 0.2997], ["O", 0.5321, 0.1246, 0.2324], ["O", 0.1534, 0.353, 0.7389], ["O", 0.3959, 0.8619, 0.8248], ["O", 0.5113, 0.5748, 0.4548], ["Si", 0.6977, 0.2053, 0.7527], ["Si", 0.8184, 0.9191, 0.4602], ["O", 0.8084, 0.3951, 0.3082], ["Si", 0.5063, 0.8255, 0.3162], ["O", 0.8377, 0.9326, 0.5183], ["O", 0.1142, 0.4579, 0.818], ["O", 0.6203, 0.134, 0.6532], ["O", 0.0916, 0.3816, 0.3524], ["O", 0.3211, 0.7482, 0.5251], ["O", 0.4648, 0.8006, 0.4338], ["O", 0.6967, 0.153, 0.4086], ["O", 0.2235, 0.0724, 0.735], ["O", 0.7907, 0.6104, 0.6052], ["Si", 0.0254, 0.4875, 0.8517], ["Si", 0.1853, 0.972, 0.7808], ["O", 0.9192, 0.0382, 0.7599], ["O", 0.082, 0.993, 0.8127], ["Si", 0.1672, 0.485, 0.7624], ["Si", 0.9242, 0.6454, 0.6329], ["O", 0.9543, 0.3214, 0.4695], ["Si", 0.6869, 0.8085, 0.8199], ["O", 0.0224, 0.6584, 0.5886], ["Si", 0.6894, 0.0859, 0.357], ["Si", 0.7769, 0.9973, 0.7375], ["Si", 0.9701, 0.2533, 0.6116], ["O", 0.516, 0.4443, 0.5733], ["O", 0.9146, 0.5357, 0.6676], ["O", 0.8121, 0.0653, 0.251], ["O", 0.4184, 0.3314, 0.443], ["O", 0.3104, 0.5054, 0.674], ["O", 0.8361, 0.1441, 0.3429], ["O", 0.4197, 0.1619, 0.6741], ["Si", 0.402, 0.8097, 0.6577], ["Si", 0.6606, 0.6191, 0.4428], ["O", 0.314, 0.0294, 0.8142], ["Si", 0.5997, 0.5472, 0.772], ["Si", 0.2143, 0.3557, 0.6856], ["O", 0.336, 0.9021, 0.3926], ["Si", 0.5701, 0.9063, 0.4674], ["O", 0.1038, 0.3194, 0.6441], ["O", 0.4593, 0.7472, 0.6949], ["O", 0.615, 0.9321, 0.3527], ["O", 0.3184, 0.5845, 0.7635], ["Si", 0.8005, 0.3761, 0.8485], ["O", 0.5978, 0.8218, 0.861], ["La", 0.7508, 0.2677, 0.2441], ["O", 0.2965, 0.2853, 0.6842], ["Si", 0.9142, 0.5191, 0.2793], ["O", 0.5511, 0.7355, 0.2925], ["O", 0.7581, 0.1174, 0.7484], ["Si", 0.2014, 0.6684, 0.4889], ["O", 0.9101, 0.3574, 0.8761], ["O", 0.7581, 0.7709, 0.4425], ["O", 0.2248, 0.8531, 0.8835], ["O", 0.1044, 0.7217, 0.4964], ["Si", 0.7408, 0.2801, 0.653], ["O", 0.1466, 0.9299, 0.357], ["O", 0.6661, 0.5836, 0.3852], ["La", 0.5919, 0.4584, 0.6616], ["O", 0.5217, 0.411, 0.7971], ["Si", 0.9182, 0.1436, 0.2946], ["La", 0.5068, 0.2477, 0.841], ["O", 0.9323, 0.6555, 0.2972], ["O", 0.8552, 0.8446, 0.6036], ["Si", 0.3556, 0.9508, 0.8536], ["O", 0.7135, 0.2377, 0.5068], ["O", 0.5673, 0.6182, 0.6358], ["O", 0.5444, 0.1268, 0.7447], ["Si", 0.3914, 0.4482, 0.4296], ["O", 0.0514, 0.5277, 0.2875], ["Si", 0.939, 0.9342, 0.7922], ["O", 0.3543, 0.1222, 0.3917], ["O", 0.5634, 0.844, 0.5217], ["O", 0.137, 0.8303, 0.7664], ["La", 0.9521, 0.8967, 0.3526], ["O", 0.6977, 0.3568, 0.6185], ["La", 0.654, 0.3837, 0.5269], ["La", 0.973, 0.9505, 0.6717], ["O", 0.2198, 0.4609, 0.2674], ["Si", 0.0886, 0.4197, 0.2966], ["H", 0.8627, 0.668, 0.2884], ["H", 0.7715, 0.9748, 0.2518], ["H", 0.2891, 0.4777, 0.2887], ["H", 0.7368, 0.7299, 0.2057], ["H", 0.1479, 0.6882, 0.8835], ["H", 0.1903, 0.892, 0.9043], ["H", 0.5804, 0.7736, 0.8909], ["H", 0.4641, 0.8518, 0.8376]]}, "structure_after_r2scan": {"lattice_angstrom": [[12.271, 0.0, 0.0], [-6.135, 10.627, 0.0], [0.0, 0.0, 27.202]], "sites_fractional": [["Mo", 0.1647, 0.6849, 0.0594], ["Te", 0.848, 0.3696, 0.9994], ["Te", 0.8458, 0.3655, 0.118], ["Mo", 0.3467, 0.0485, 0.0583], ["Te", 0.0128, 0.7001, 0.9907], ["Te", 0.0143, 0.7014, 0.129], ["Mo", 0.1654, 0.1854, 0.0584], ["Te", 0.8466, 0.8658, 0.9985], ["Te", 0.8485, 0.8677, 0.1193], ["Mo", 0.3458, 0.5471, 0.0588], ["Te", 0.013, 0.2002, 0.9897], ["Te", 0.0137, 0.199, 0.1279], ["Mo", 0.5276, 0.868, 0.0586], ["Te", 0.1799, 0.5326, 0.9908], ["Te", 0.1801, 0.5332, 0.1284], ["Mo", 0.5276, 0.3693, 0.059], ["Te", 0.1799, 0.0331, 0.9896], ["Te", 0.1816, 0.0345, 0.1275], ["Mo", 0.665, 0.6861, 0.0599], ["Te", 0.3466, 0.3667, 0.9978], ["Te", 0.3456, 0.3667, 0.1199], ["Mo", 0.8474, 0.0479, 0.0585], ["Te", 0.5139, 0.7004, 0.9907], ["Te", 0.5104, 0.7005, 0.1273], ["Mo", 0.6653, 0.1854, 0.058], ["Te", 0.3462, 0.8659, 0.9985], ["Te", 0.3467, 0.8678, 0.1197], ["Mo", 0.8467, 0.5505, 0.06], ["Te", 0.5139, 0.204, 0.9906], ["Te", 0.5132, 0.2015, 0.1268], ["Mo", 0.0294, 0.8677, 0.059], ["Te", 0.681, 0.5363, 0.9909], ["Te", 0.679, 0.5331, 0.1289], ["Mo", 0.0288, 0.3658, 0.0592], ["Te", 0.6809, 0.0337, 0.9894], ["Te", 0.6804, 0.0342, 0.127], ["Si", 0.66, 0.1825, 0.4588], ["O", 0.849, 0.2653, 0.6432], ["Si", 0.3667, 0.7792, 0.4051], ["O", 0.5855, 0.2546, 0.4404], ["Si", 0.9859, 0.6521, 0.5292], ["Si", 0.9855, 0.4138, 0.5141], ["La", 0.0795, 0.5164, 0.6438], ["O", 0.5115, 0.9058, 0.2803], ["O", 0.4572, 0.0757, 0.8796], ["Si", 0.2571, 0.1212, 0.6818], ["O", 0.246, 0.669, 0.4343], ["La", 0.7097, 0.9149, 0.604], ["O", 0.1331, 0.5286, 0.515], ["O", 0.4131, 0.454, 0.3644], ["O", 0.6899, 0.3912, 0.881], ["O", 0.8922, 0.4871, 0.2242], ["La", 0.9403, 0.6433, 0.7462], ["O", 0.9978, 0.2838, 0.2673], ["O", 0.3993, 0.9198, 0.6863], ["O", 0.6695, 0.7023, 0.5433], ["O", 0.2468, 0.3829, 0.4412], ["O", 0.6607, 0.7068, 0.221], ["O", 0.6311, 0.1303, 0.3212], ["O", 0.8188, 0.8668, 0.837], ["O", 0.6998, 0.5474, 0.4739], ["O", 0.9378, 0.9951, 0.4221], ["Si", 0.5103, 0.0394, 0.2835], ["O", 0.0754, 0.5234, 0.7301], ["O", 0.9107, 0.4985, 0.5181], ["O", 0.539, 0.3361, 0.3535], ["O", 1.0, 0.0702, 0.3054], ["O", 0.4647, 0.8263, 0.6108], ["Si", 0.8239, 0.7758, 0.5493], ["O", 0.5582, 0.0373, 0.4736], ["O", 0.7036, 0.266, 0.809], ["O", 0.9043, 0.5016, 0.8197], ["O", 0.1636, 0.051, 0.6382], ["Si", 0.4807, 0.2574, 0.4044], ["Si", 0.386, 0.5825, 0.7156], ["O", 0.9705, 0.7557, 0.6671], ["O", 0.7, 0.5481, 0.7408], ["O", 0.9841, 0.354, 0.5691], ["Si", 0.5464, 0.6018, 0.5758], ["O", 0.6181, 0.6564, 0.8083], ["O", 0.8877, 0.1013, 0.591], ["Si", 0.3097, 0.9849, 0.3629], ["O", 0.9006, 0.8195, 0.7526], ["O", 0.4314, 0.6265, 0.5581], ["La", 0.0447, 0.2487, 0.4151], ["Si", 0.4793, 0.0694, 0.6912], ["O", 0.7306, 0.3069, 0.7124], ["O", 0.0961, 0.5979, 0.8866], ["O", 0.4915, 0.5436, 0.7276], ["O", 0.4043, 0.7403, 0.3539], ["O", 0.2402, 0.7025, 0.6464], ["O", 0.7754, 0.9701, 0.6854], ["O", 0.9084, 0.7238, 0.5233], ["O", 0.5846, 0.5321, 0.2909], ["O", 0.7294, 0.969, 0.4617], ["O", 0.381, 0.011, 0.3102], ["Si", 0.4341, 0.759, 0.5562], ["Si", 0.5486, 0.4728, 0.3454], ["O", 0.6674, 0.8826, 0.7731], ["Si", 0.6667, 0.685, 0.28], ["O", 0.8092, 0.7514, 0.2981], ["O", 0.5488, 0.1181, 0.2344], ["O", 0.1225, 0.3334, 0.7363], ["O", 0.4043, 0.8768, 0.8185], ["O", 0.5004, 0.5683, 0.4487], ["Si", 0.6851, 0.2008, 0.7558], ["Si", 0.822, 0.9091, 0.4576], ["O", 0.8349, 0.393, 0.3086], ["Si", 0.5347, 0.8318, 0.3247], ["O", 0.8576, 0.8988, 0.5144], ["O", 0.0935, 0.4403, 0.8179], ["O", 0.6005, 0.1177, 0.6543], ["O", 0.1028, 0.3721, 0.3518], ["O", 0.318, 0.7526, 0.5279], ["O", 0.482, 0.8097, 0.4424], ["O", 0.7332, 0.1689, 0.4113], ["O", 0.1851, 0.0417, 0.7317], ["O", 0.7857, 0.6044, 0.6016], ["Si", 0.0131, 0.4819, 0.8517], ["Si", 0.1691, 0.958, 0.7817], ["O", 0.9132, 0.033, 0.7643], ["O", 0.068, 0.9778, 0.8154], ["Si", 0.1445, 0.4657, 0.7621], ["Si", 0.9149, 0.6403, 0.6294], ["O", 0.9608, 0.323, 0.4702], ["Si", 0.6712, 0.803, 0.8203], ["O", 0.022, 0.6576, 0.5879], ["Si", 0.7116, 0.0971, 0.3595], ["Si", 0.7751, 0.0027, 0.7427], ["Si", 0.9435, 0.2397, 0.6087], ["O", 0.5231, 0.4606, 0.5741], ["O", 0.8995, 0.5274, 0.6651], ["O", 0.815, 0.0773, 0.2479], ["O", 0.4308, 0.3309, 0.4391], ["O", 0.2884, 0.4829, 0.6728], ["O", 0.8543, 0.1456, 0.3412], ["O", 0.3989, 0.1401, 0.6794], ["Si", 0.3809, 0.7918, 0.6621], ["Si", 0.6495, 0.6142, 0.4375], ["O", 0.3044, 0.0292, 0.8102], ["Si", 0.5825, 0.5363, 0.7728], ["Si", 0.1875, 0.3329, 0.6844], ["O", 0.347, 0.8973, 0.3964], ["Si", 0.5853, 0.9224, 0.4743], ["O", 0.0761, 0.2918, 0.6424], ["O", 0.438, 0.725, 0.6973], ["O", 0.6358, 0.943, 0.362], ["O", 0.2975, 0.5565, 0.7634], ["Si", 0.7878, 0.3746, 0.8493], ["O", 0.5846, 0.8192, 0.8616], ["La", 0.7638, 0.275, 0.2418], ["O", 0.267, 0.261, 0.6868], ["Si", 0.9408, 0.5201, 0.2808], ["O", 0.5918, 0.7479, 0.3061], ["O", 0.7603, 0.1249, 0.7524], ["Si", 0.2039, 0.6663, 0.4903], ["O", 0.8969, 0.3572, 0.8781], ["O", 0.7408, 0.7673, 0.4351], ["O", 0.2307, 0.8531, 0.8791], ["O", 0.107, 0.7201, 0.494], ["Si", 0.7181, 0.2655, 0.6537], ["O", 0.1626, 0.9282, 0.3575], ["O", 0.6576, 0.5741, 0.3812], ["La", 0.6162, 0.4863, 0.6583], ["O", 0.5079, 0.4058, 0.8016], ["Si", 0.9276, 0.1416, 0.2904], ["La", 0.4858, 0.2674, 0.8618], ["O", 0.9588, 0.6537, 0.302], ["O", 0.855, 0.8451, 0.6025], ["Si", 0.3564, 0.9584, 0.8482], ["O", 0.7286, 0.2569, 0.5074], ["O", 0.5824, 0.6504, 0.632], ["O", 0.5353, 0.1091, 0.7468], ["Si", 0.3872, 0.4353, 0.4248], ["O", 0.0776, 0.5269, 0.2873], ["Si", 0.9265, 0.9223, 0.7944], ["O", 0.3709, 0.1179, 0.3926], ["O", 0.5655, 0.8677, 0.531], ["O", 0.1234, 0.8146, 0.7706], ["La", 0.9688, 0.893, 0.3483], ["O", 0.6755, 0.342, 0.619], ["La", 0.6606, 0.3983, 0.5272], ["La", 0.97, 0.9396, 0.6738], ["O", 0.2439, 0.4548, 0.2706], ["Si", 0.109, 0.4151, 0.2961], ["H", 0.8884, 0.6664, 0.2933], ["H", 0.7621, 0.9877, 0.2444], ["H", 0.3071, 0.4622, 0.2936], ["H", 0.7418, 0.7422, 0.2052], ["H", 0.1486, 0.688, 0.879], ["H", 0.1962, 0.8859, 0.903], ["H", 0.5668, 0.7731, 0.892], ["H", 0.4664, 0.8605, 0.8335]]}, "definitions": "The barrier for holes is the channel's valence edge less the insulator's, and that for electrons is the insulator's conduction edge less the channel's. By our own rule, the glass's valence edge passes over one filled level for every 20 anions, which in oxides usually puts it 0.2 to 0.7 eV under the highest, and with nitrogen can put it further. Its conduction edge passes over up to as many empty levels that are spread over fewer than ten atoms.", "run_times": ["r²SCAN and HSE06 on the channel in our DFT code, 2 runs (3 to 12 atoms): 17 to 235 s each on 16 vCPUs (AMD EPYC, Intel Xeon).", "melt, quench and vibrations of the glass with PET-MAD, 6 runs (116 atoms): 2,178 to 2,872 s each on 4 vCPUs (AMD EPYC).", "r²SCAN relaxation of the glass in our DFT code, 6 runs (116 atoms): 149 to 492 s each on 16 vCPUs (AMD EPYC).", "levels of the glass in our DFT code, once with HSE06 and twice with dielectric-dependent PBE0, 6 runs (116 atoms): 288 to 485 s each on 16 vCPUs (AMD EPYC, Intel Xeon).", "melt and quench of the film with PET-MAD, 16 runs (157 atoms): 2,256 to 3,420 s each on 4 vCPUs (AMD EPYC).", "relaxation of the sheet on the film with PET-MAD and D3, 16 runs (193 atoms): 603 to 2,028 s each on 4 vCPUs (AMD EPYC).", "r²SCAN+rVV10 relaxation of the stack in our DFT code, 16 runs (193 atoms): 109 to 345 s each on 16 vCPUs (AMD EPYC, Intel Xeon)."]}